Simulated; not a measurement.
{"material": "amorphous Al₂O₃ on InSb", "family": "amorphous insulators on silicon, germanium and other cubic channels", "design": {"channel": "InSb", "host": "Al", "guest": null, "share": 0.2, "nitrogen": 0}, "what": "one periodic stack of amorphous Al₂O₃ and InSb(001), with two interfaces", "formula": "Al86In48O141Sb40", "method": "A stack is periodic, with two abrupt interfaces on InSb(001), and has no native oxide, interlayer, hydrogen or fixed charge. Both of the channel's faces end in In. The insulator has just enough extra anions to take the electrons of the faces' cut bonds. The insulator was melted and quenched between the faces by the learned potential PET-MAD, with every mass set to 25 u, under restraints that keep the channel whole, its back bonds free of anions, the anions apart and the film unpolarised. Then r²SCAN relaxed it for up to about eight steps at one k-point, with the channel's inner planes held, and lined up the two sides by the potentials at their atoms. The insulator's edges are medians over 6 cells of the glass alone, which PET-MAD quenched and r²SCAN relaxed. They are from PBE0 with 1/ε∞ of exact exchange, in one snapshot of PET-MAD's zero-point and 300 K vibrations. The channel's edges are HSE06's at r²SCAN's lattice, with the valence edge raised as spin–orbit coupling raises r²SCAN's. The code is our DFT code, but for the channel's lattice and spin–orbit shift and the glass's ε∞, which are VASP's.", "check_against_measurements": {"summary": "This method failed its check, against internal photoemission from one group on 12 channels and photoemission from seven groups on silicon. Between channels, a change in the insulator's conduction edge over the channel's valence edge was 0.68 eV off (root mean square), where 0.5 was allowed and predicting no change gives 0.70. A change of insulator was 0.69 eV off for electrons, against 0.64, and 0.87 for holes, against 0.92. Without silica, both were about twice as far off as predicting no change. Against internal photoemission, the conduction edges of insulators other than silica lay 0.5 eV too low on silicon, on average, and 0.5 eV too high on germanium. Barriers for holes were 0.7 eV too high on average, and Al₂O₃'s and HfO₂'s on silicon 0.9 to 2.3 eV too high. Nine of the alloy channels weren't compared, SiGe among them. The channel's gap, which the barrier for electrons subtracts, is unchecked, as are the density, the permittivity and the bonds.", "properties": {}}, "caveats": ["The potential feels no long-range field, and it sets where the ions near the interface end up, and so the interface's dipole. Melting eight pairs again in r²SCAN moved their mean barriers by up to 0.7 eV, and the standard errors leave that out.", "A stack has a gap if r²SCAN gives it over 0.3 eV at its one k-point. The others are averaged in, and the mean is unsound if they are the majority.", "By our own rule, a cell is partly crystallised if its cations' strongest Bragg peak is over half a perfect crystal's. Glassy ones have 0.15 to 0.4 of it, and some lie between.", "The hybrid's gaps of these glasses can miss those of real films by about 2 eV either way. Silica's is 9.9 eV against a measured 8.9 (Afanas'ev and Stesmans, 2000)."], "caution": "Some of these results are doubtful; see the notes after them.", "against_photoemission": "In this design's mean, the insulator's conduction edge over the channel's valence edge is 0.39 eV above one group's measured value, and the barrier for holes is 0.81 eV above what follows from that group's gap of the insulator.", "this_stack": {"electron_barrier_ev": 3.304, "hole_barrier_ev": 3.929, "r2scan_gap_at_one_k_point_ev": 0.839}, "mean_of_all_stacks": {"electron_barrier_ev": 3.418, "hole_barrier_ev": 3.815, "percent_with_a_gap": 100.0}, "partly_crystallised": false, "strongest_bragg_peak_of_the_cations": 0.165, "mean_atom_of_the_channel_faces": {"bonds_to_insulator_anions": 2.562, "bonds_to_insulator_cations": 0.875, "bonds_along_the_face": 0.0, "share_with_under_four_bonds": 0.0}, "largest_force_left_ev_angstrom": 0.096, "quench_ps": 14.4, "structure_from_learned_potential": {"lattice_angstrom": [[13.113, 0.0, 0.0], [0.0, 13.113, 0.0], [0.0, 0.0, 33.365]], "sites_fractional": [["In", 0.967, 0.9966, 0.4815], ["In", 0.2766, 0.2946, 0.4894], ["In", 0.0344, 0.5267, 0.4976], ["In", 0.2388, 0.766, 0.4769], ["In", 0.479, 0.9536, 0.4971], ["In", 0.6964, 0.2855, 0.4919], ["In", 0.4793, 0.4935, 0.4771], ["In", 0.7661, 0.7608, 0.4938], ["Sb", 0.1199, 0.38, 0.4422], ["Sb", 0.3808, 0.1231, 0.4535], ["Sb", 0.1142, 0.8938, 0.4351], ["Sb", 0.3688, 0.6352, 0.4339], ["Sb", 0.6152, 0.3872, 0.4294], ["Sb", 0.8535, 0.1464, 0.442], ["Sb", 0.6302, 0.8764, 0.4436], ["Sb", 0.887, 0.6278, 0.4455], ["In", 0.9957, 0.2451, 0.3934], ["In", 0.2589, 0.0112, 0.3936], ["In", 1.0, 0.7497, 0.3919], ["In", 0.2463, 0.498, 0.3918], ["In", 0.4898, 0.2371, 0.3924], ["In", 0.7544, 0.0045, 0.3933], ["In", 0.5076, 0.7563, 0.3925], ["In", 0.7646, 0.5144, 0.3916], ["Sb", 0.125, 0.125, 0.3439], ["Sb", 0.375, 0.375, 0.3439], ["Sb", 0.125, 0.625, 0.3439], ["Sb", 0.375, 0.875, 0.3439], ["Sb", 0.625, 0.125, 0.3439], ["Sb", 0.875, 0.375, 0.3439], ["Sb", 0.625, 0.625, 0.3439], ["Sb", 0.875, 0.875, 0.3439], ["In", 0.0, 0.0, 0.2948], ["In", 0.25, 0.25, 0.2948], ["In", 0.0, 0.5, 0.2948], ["In", 0.25, 0.75, 0.2948], ["In", 0.5, 0.0, 0.2948], ["In", 0.75, 0.25, 0.2948], ["In", 0.5, 0.5, 0.2948], ["In", 0.75, 0.75, 0.2948], ["Sb", 0.125, 0.375, 0.2456], ["Sb", 0.375, 0.125, 0.2456], ["Sb", 0.125, 0.875, 0.2456], ["Sb", 0.375, 0.625, 0.2456], ["Sb", 0.625, 0.375, 0.2456], ["Sb", 0.875, 0.125, 0.2456], ["Sb", 0.625, 0.875, 0.2456], ["Sb", 0.875, 0.625, 0.2456], ["In", 0.0, 0.25, 0.1965], ["In", 0.25, 0.0, 0.1965], ["In", 0.0, 0.75, 0.1965], ["In", 0.25, 0.5, 0.1965], ["In", 0.5, 0.25, 0.1965], ["In", 0.75, 0.0, 0.1965], ["In", 0.5, 0.75, 0.1965], ["In", 0.75, 0.5, 0.1965], ["Sb", 0.125, 0.125, 0.1474], ["Sb", 0.375, 0.375, 0.1474], ["Sb", 0.125, 0.625, 0.1474], ["Sb", 0.375, 0.875, 0.1474], ["Sb", 0.625, 0.125, 0.1474], ["Sb", 0.875, 0.375, 0.1474], ["Sb", 0.625, 0.625, 0.1474], ["Sb", 0.875, 0.875, 0.1474], ["In", 0.9942, 0.0023, 0.098], ["In", 0.2612, 0.2425, 0.0993], ["In", 0.9976, 0.5054, 0.0972], ["In", 0.2489, 0.7487, 0.0984], ["In", 0.5176, 0.9857, 0.0975], ["In", 0.7613, 0.2377, 0.098], ["In", 0.5002, 0.501, 0.1004], ["In", 0.7481, 0.7564, 0.0931], ["Sb", 0.1364, 0.3765, 0.0563], ["Sb", 0.401, 0.1271, 0.0522], ["Sb", 0.1072, 0.8607, 0.0515], ["Sb", 0.386, 0.6298, 0.0501], ["Sb", 0.6306, 0.3728, 0.0555], ["Sb", 0.887, 0.1277, 0.0445], ["Sb", 0.6264, 0.873, 0.04], ["Sb", 0.8783, 0.6228, 0.0406], ["In", 0.0523, 0.2418, 0.0009], ["In", 0.2421, 0.0067, 0.0248], ["In", 0.991, 0.7651, 0.9823], ["In", 0.2663, 0.4944, 0.0064], ["In", 0.5415, 0.2405, 0.9993], ["In", 0.746, 0.029, 0.9876], ["In", 0.4785, 0.7327, 0.9849], ["In", 0.762, 0.4626, 0.9995], ["O", 0.227, 0.5754, 0.8126], ["O", 0.5314, 0.7287, 0.5454], ["Al", 0.864, 0.2188, 0.8635], ["Al", 0.159, 0.4527, 0.9355], ["O", 0.9514, 0.4922, 0.9161], ["O", 0.5904, 0.1691, 0.6718], ["O", 0.7078, 0.2001, 0.7448], ["O", 0.2729, 0.655, 0.7289], ["O", 0.753, 0.5664, 0.9519], ["Al", 0.3903, 0.746, 0.547], ["O", 0.4925, 0.4452, 0.8886], ["O", 0.3677, 0.0941, 0.6922], ["Al", 0.6521, 0.181, 0.8652], ["O", 0.734, 0.8278, 0.5588], ["Al", 0.9643, 0.0948, 0.9225], ["Al", 0.063, 0.4148, 0.6553], ["O", 0.3658, 0.417, 0.5112], ["O", 0.7786, 0.1058, 0.8508], ["Al", 0.7931, 0.5198, 0.5488], ["O", 0.0759, 0.0153, 0.9269], ["Al", 0.9725, 0.0583, 0.769], ["Al", 0.1513, 0.5748, 0.8579], ["Al", 0.2659, 0.5207, 0.7059], ["O", 0.5192, 0.5978, 0.9507], ["Al", 0.0684, 0.1873, 0.5427], ["Al", 0.9331, 0.0382, 0.6774], ["O", 0.1552, 0.7687, 0.8026], ["O", 0.9695, 0.128, 0.8716], ["Al", 0.4895, 0.4358, 0.6994], ["O", 0.8555, 0.0258, 0.5784], ["O", 0.4861, 0.7132, 0.7501], ["Al", 0.5428, 0.4635, 0.7945], ["O", 0.6034, 0.6535, 0.6104], ["O", 0.4479, 0.7772, 0.6708], ["Al", 0.5935, 0.4042, 0.5738], ["O", 0.6329, 0.7639, 0.9519], ["Al", 0.015, 0.5847, 0.5895], ["O", 0.6527, 0.5353, 0.8103], ["Al", 0.4546, 0.3229, 0.843], ["O", 0.1105, 0.3402, 0.6142], ["Al", 0.3348, 0.8725, 0.9416], ["O", 0.5664, 0.8531, 0.6175], ["O", 0.0412, 0.0544, 0.5327], ["O", 0.8628, 0.6085, 0.7869], ["O", 0.8418, 0.0462, 0.9299], ["O", 0.3026, 0.0253, 0.7651], ["O", 0.792, 0.3942, 0.5291], ["O", 0.3438, 0.3099, 0.8784], ["Al", 0.0442, 0.8541, 0.8059], ["O", 0.624, 0.6131, 0.8872], ["O", 0.8372, 0.0416, 0.7756], ["O", 0.8978, 0.2702, 0.7371], ["Al", 0.6464, 0.6388, 0.9383], ["Al", 0.5608, 0.214, 0.5778], ["O", 0.4814, 0.1591, 0.7482], ["O", 0.18, 0.2689, 0.5406], ["O", 0.5499, 0.2625, 0.876], ["Al", 0.9071, 0.6176, 0.6544], ["Al", 0.7677, 0.1487, 0.7959], ["O", 0.3845, 0.505, 0.6845], ["Al", 0.7506, 0.9411, 0.7646], ["Al", 0.1312, 0.2106, 0.6278], ["O", 0.8179, 0.6843, 0.8925], ["Al", 0.352, 0.0917, 0.6023], ["O", 0.9251, 0.7981, 0.8285], ["O", 0.6283, 0.1505, 0.8083], ["Al", 0.5735, 0.7432, 0.6513], ["Al", 0.8495, 0.8966, 0.559], ["Al", 0.1474, 0.9349, 0.6571], ["O", 0.611, 0.0517, 0.8742], ["O", 0.4284, 0.2037, 0.5882], ["O", 0.1445, 0.1129, 0.9964], ["Al", 0.3904, 0.3251, 0.6148], ["O", 0.8752, 0.9173, 0.6852], ["O", 0.5911, 0.444, 0.6626], ["Al", 0.9649, 0.8184, 0.7059], ["O", 0.6839, 0.9989, 0.6458], ["Al", 0.5811, 0.2401, 0.7645], ["O", 0.7968, 0.821, 0.7549], ["O", 0.7501, 0.2426, 0.8962], ["Al", 0.0715, 0.8834, 0.9118], ["Al", 0.7431, 0.0125, 0.8944], ["O", 0.2745, 0.3982, 0.9552], ["O", 0.7783, 0.1895, 0.53], ["O", 0.8304, 0.1285, 0.6683], ["O", 0.7778, 0.5842, 0.6602], ["O", 0.0205, 0.5712, 0.8437], ["Al", 0.0442, 0.791, 0.6118], ["Al", 0.36, 0.1459, 0.7713], ["O", 0.7559, 0.4259, 0.7493], ["O", 0.3904, 0.8236, 0.5016], ["Al", 0.5705, 0.6272, 0.7333], ["O", 0.9366, 0.3285, 0.8797], ["Al", 0.5365, 0.3469, 0.9181], ["O", 0.661, 0.9315, 0.8045], ["O", 0.0542, 0.15, 0.5933], ["O", 0.8379, 0.2567, 0.8123], ["Al", 0.2556, 0.8899, 0.5732], ["O", 0.3167, 0.8528, 0.8903], ["O", 0.6386, 0.1072, 0.5845], ["Al", 0.2016, 0.3253, 0.7581], ["O", 0.1607, 0.4725, 0.6803], ["Al", 0.4672, 0.191, 0.6957], ["Al", 0.2919, 0.4617, 0.802], ["O", 0.1215, 0.5058, 0.5597], ["Al", 0.7711, 0.1282, 0.5769], ["O", 0.5559, 0.9506, 0.553], ["O", 0.8728, 0.8845, 0.5071], ["Al", 0.7759, 0.3121, 0.7283], ["O", 0.164, 0.4648, 0.8848], ["O", 0.1263, 0.219, 0.6802], ["O", 0.5308, 0.5166, 0.5382], ["Al", 0.7362, 0.2752, 0.947], ["Al", 0.8418, 0.5636, 0.9121], ["O", 0.45, 0.282, 0.9504], ["O", 0.5939, 0.6322, 0.6817], ["O", 0.9724, 0.2108, 0.9472], ["Al", 0.3669, 0.9174, 0.7865], ["O", 0.5815, 0.2996, 0.5372], ["Al", 0.1718, 0.3833, 0.5714], ["O", 0.9247, 0.5487, 0.5515], ["O", 0.4719, 0.422, 0.5951], ["Al", 0.8705, 0.8008, 0.8795], ["O", 0.004, 0.854, 0.7533], ["Al", 0.9541, 0.3511, 0.933], ["O", 0.5301, 0.5032, 0.7447], ["O", 0.9587, 0.4232, 0.8056], ["O", 0.6806, 0.1765, 0.9763], ["Al", 0.7509, 0.5375, 0.7727], ["O", 0.1108, 0.8716, 0.8622], ["O", 0.1485, 0.6381, 0.5014], ["O", 0.981, 0.2787, 0.5292], ["O", 0.4186, 0.4486, 0.8163], ["O", 0.9893, 0.0983, 0.7189], ["O", 0.4657, 0.8775, 0.9506], ["Al", 0.3053, 0.9752, 0.7113], ["Al", 0.6979, 0.0998, 0.6871], ["O", 0.5543, 0.8401, 0.8732], ["O", 0.9849, 0.515, 0.6358], ["O", 0.1479, 0.8942, 0.6042], ["O", 0.3366, 0.612, 0.5549], ["O", 0.1786, 0.5753, 0.9597], ["O", 0.7506, 0.3116, 0.6757], ["Al", 0.9878, 0.5526, 0.7923], ["Al", 0.0149, 0.2397, 0.7112], ["O", 0.247, 0.1837, 0.9292], ["O", 0.2385, 0.7792, 0.5413], ["O", 0.2666, 0.9744, 0.961], ["Al", 0.1978, 0.644, 0.5511], ["Al", 0.7176, 0.6032, 0.8511], ["O", 0.7201, 0.6228, 0.5291], ["O", 0.6371, 0.3644, 0.951], ["Al", 0.6059, 0.618, 0.5587], ["O", 0.7039, 0.6378, 0.7429], ["O", 0.0096, 0.174, 0.7945], ["O", 0.1135, 0.6813, 0.5899], ["Al", 0.7405, 0.9101, 0.6785], ["Al", 0.1832, 0.66, 0.7718], ["O", 0.9662, 0.3144, 0.6671], ["O", 0.3431, 0.8166, 0.8206], ["O", 0.257, 0.1608, 0.631], ["O", 0.6206, 0.3009, 0.61], ["Al", 0.2656, 0.2457, 0.8437], ["Al", 0.2229, 0.7985, 0.8513], ["O", 0.4498, 0.0094, 0.6241], ["O", 0.2905, 0.9073, 0.6618], ["O", 0.9464, 0.8393, 0.9198], ["O", 0.6688, 0.9687, 0.9375], ["Al", 0.4933, 0.5747, 0.8975], ["O", 0.2963, 0.399, 0.5875], ["O", 0.7232, 0.7256, 0.8245], ["Al", 0.6669, 0.8373, 0.843], ["Al", 0.7569, 0.6835, 0.6983], ["O", 0.1235, 0.7931, 0.9463], ["O", 0.5597, 0.3331, 0.8015], ["Al", 0.8528, 0.2578, 0.6496], ["O", 0.3802, 0.2185, 0.815], ["Al", 0.3883, 0.481, 0.5589], ["O", 0.1976, 0.6847, 0.8831], ["Al", 0.0657, 0.1065, 0.8354], ["Al", 0.4228, 0.7931, 0.8641], ["Al", 0.9422, 0.4566, 0.8602], ["O", 0.1821, 0.0245, 0.697], ["O", 0.2958, 0.0152, 0.5658], ["O", 0.697, 0.7878, 0.6739], ["Al", 0.6533, 0.5507, 0.6419], ["O", 0.0269, 0.0145, 0.642], ["O", 0.8105, 0.5077, 0.8637], ["Al", 0.8363, 0.7421, 0.7937], ["O", 0.1856, 0.1449, 0.8452], ["O", 0.2216, 0.3455, 0.8108], ["O", 0.3192, 0.7462, 0.9608], ["O", 0.766, 0.8875, 0.8733], ["Al", 0.5751, 0.0278, 0.8237], ["O", 0.3519, 0.8645, 0.7369], ["O", 0.9418, 0.693, 0.6142], ["O", 0.8954, 0.7012, 0.6967], ["Al", 0.6017, 0.8303, 0.5666], ["O", 0.8388, 0.3526, 0.9637], ["O", 0.9679, 0.8784, 0.5825], ["O", 0.5521, 0.316, 0.7167], ["O", 0.0617, 0.8241, 0.6669], ["Al", 0.5845, 0.8718, 0.9273], ["O", 0.8376, 0.2409, 0.5979], ["O", 0.3686, 0.8232, 0.5907], ["Al", 0.5798, 0.9948, 0.6086], ["Al", 0.6167, 0.3095, 0.6636], ["Al", 0.9564, 0.2989, 0.7843], ["Al", 0.3241, 0.2885, 0.9307], ["O", 0.0686, 0.375, 0.959], ["Al", 0.3849, 0.7421, 0.7195], ["Al", 0.4064, 0.8762, 0.6367], ["Al", 0.1877, 0.0797, 0.9477], ["O", 0.0699, 0.6025, 0.758], ["Al", 0.2401, 0.1498, 0.691], ["O", 0.6986, 0.9895, 0.7194], ["O", 0.0729, 0.3182, 0.7483], ["Al", 0.0056, 0.0159, 0.5874], ["O", 0.0423, 0.992, 0.8063], ["O", 0.4215, 0.6658, 0.8749], ["O", 0.6916, 0.4959, 0.5874], ["O", 0.46, 0.9876, 0.8095], ["O", 0.2684, 0.4424, 0.7498], ["Al", 0.2118, 0.6922, 0.9371], ["O", 0.2693, 0.2184, 0.7391], ["O", 0.4234, 0.2945, 0.6639], ["Al", 0.8617, 0.2892, 0.5476]]}, "structure_after_r2scan": {"lattice_angstrom": [[13.113, 0.0, 0.0], [0.0, 13.113, 0.0], [0.0, 0.0, 33.365]], "sites_fractional": [["In", 0.9549, 0.9913, 0.4839], ["In", 0.2662, 0.2833, 0.4916], ["In", 0.024, 0.5202, 0.4982], ["In", 0.2261, 0.7616, 0.4789], ["In", 0.4701, 0.946, 0.4972], ["In", 0.6823, 0.2788, 0.4932], ["In", 0.464, 0.4875, 0.4782], ["In", 0.7571, 0.7535, 0.4951], ["Sb", 0.1152, 0.3751, 0.4434], ["Sb", 0.3758, 0.1189, 0.4536], ["Sb", 0.1063, 0.8937, 0.437], ["Sb", 0.3596, 0.6341, 0.4355], ["Sb", 0.6065, 0.3865, 0.4309], ["Sb", 0.8472, 0.1434, 0.4429], ["Sb", 0.6239, 0.8699, 0.4445], ["Sb", 0.8818, 0.6261, 0.4463], ["In", 0.9923, 0.2419, 0.3939], ["In", 0.2539, 0.0073, 0.3939], ["In", 0.9974, 0.7475, 0.3921], ["In", 0.2417, 0.4933, 0.3921], ["In", 0.487, 0.2344, 0.3925], ["In", 0.7494, 0.9999, 0.3938], ["In", 0.5025, 0.7508, 0.3925], ["In", 0.7606, 0.5104, 0.3925], ["Sb", 0.125, 0.125, 0.3439], ["Sb", 0.375, 0.375, 0.3439], ["Sb", 0.125, 0.625, 0.3439], ["Sb", 0.375, 0.875, 0.3439], ["Sb", 0.625, 0.125, 0.3439], ["Sb", 0.875, 0.375, 0.3439], ["Sb", 0.625, 0.625, 0.3439], ["Sb", 0.875, 0.875, 0.3439], ["In", 0.0, 0.0, 0.2948], ["In", 0.25, 0.25, 0.2948], ["In", 0.0, 0.5, 0.2948], ["In", 0.25, 0.75, 0.2948], ["In", 0.5, 0.0, 0.2948], ["In", 0.75, 0.25, 0.2948], ["In", 0.5, 0.5, 0.2948], ["In", 0.75, 0.75, 0.2948], ["Sb", 0.125, 0.375, 0.2456], ["Sb", 0.375, 0.125, 0.2456], ["Sb", 0.125, 0.875, 0.2456], ["Sb", 0.375, 0.625, 0.2456], ["Sb", 0.625, 0.375, 0.2456], ["Sb", 0.875, 0.125, 0.2456], ["Sb", 0.625, 0.875, 0.2456], ["Sb", 0.875, 0.625, 0.2456], ["In", 0.0, 0.25, 0.1965], ["In", 0.25, 0.0, 0.1965], ["In", 0.0, 0.75, 0.1965], ["In", 0.25, 0.5, 0.1965], ["In", 0.5, 0.25, 0.1965], ["In", 0.75, 0.0, 0.1965], ["In", 0.5, 0.75, 0.1965], ["In", 0.75, 0.5, 0.1965], ["Sb", 0.125, 0.125, 0.1474], ["Sb", 0.375, 0.375, 0.1474], ["Sb", 0.125, 0.625, 0.1474], ["Sb", 0.375, 0.875, 0.1474], ["Sb", 0.625, 0.125, 0.1474], ["Sb", 0.875, 0.375, 0.1474], ["Sb", 0.625, 0.625, 0.1474], ["Sb", 0.875, 0.875, 0.1474], ["In", 0.9929, 0.0033, 0.0977], ["In", 0.2601, 0.2435, 0.0998], ["In", 0.9988, 0.5054, 0.0971], ["In", 0.2479, 0.7484, 0.0982], ["In", 0.5157, 0.987, 0.0976], ["In", 0.7594, 0.2397, 0.0982], ["In", 0.4994, 0.5026, 0.1004], ["In", 0.7466, 0.7565, 0.093], ["Sb", 0.1357, 0.3766, 0.0563], ["Sb", 0.3975, 0.127, 0.0518], ["Sb", 0.1037, 0.8592, 0.0507], ["Sb", 0.3846, 0.6313, 0.0498], ["Sb", 0.6258, 0.3721, 0.056], ["Sb", 0.8842, 0.1297, 0.0445], ["Sb", 0.6233, 0.8728, 0.04], ["Sb", 0.879, 0.6254, 0.04], ["In", 0.0461, 0.2439, 0.0014], ["In", 0.2373, 0.0075, 0.0245], ["In", 0.9856, 0.7664, 0.9818], ["In", 0.2599, 0.4995, 0.007], ["In", 0.5323, 0.2443, 0.999], ["In", 0.7404, 0.0297, 0.9891], ["In", 0.4732, 0.7362, 0.9847], ["In", 0.7601, 0.465, 0.0022], ["O", 0.2156, 0.5722, 0.8141], ["O", 0.5174, 0.7203, 0.5453], ["Al", 0.8506, 0.218, 0.8654], ["Al", 0.1457, 0.4566, 0.9376], ["O", 0.9377, 0.4919, 0.9171], ["O", 0.5759, 0.161, 0.6724], ["O", 0.6932, 0.2077, 0.7513], ["O", 0.2581, 0.6509, 0.7299], ["O", 0.7373, 0.5574, 0.9527], ["Al", 0.3767, 0.7391, 0.5482], ["O", 0.4785, 0.4481, 0.8917], ["O", 0.3538, 0.0889, 0.6934], ["Al", 0.6367, 0.1799, 0.8677], ["O", 0.7223, 0.8173, 0.5602], ["Al", 0.9557, 0.0959, 0.9233], ["Al", 0.0473, 0.4083, 0.6566], ["O", 0.3515, 0.4096, 0.5123], ["O", 0.7639, 0.106, 0.8531], ["Al", 0.7786, 0.5123, 0.5492], ["O", 0.0673, 0.0169, 0.9274], ["Al", 0.9494, 0.0628, 0.7708], ["Al", 0.1388, 0.5739, 0.8589], ["Al", 0.2495, 0.5154, 0.7072], ["O", 0.515, 0.6033, 0.9514], ["Al", 0.0538, 0.1807, 0.5454], ["Al", 0.9193, 0.0292, 0.6787], ["O", 0.1433, 0.7658, 0.8036], ["O", 0.957, 0.1257, 0.872], ["Al", 0.4704, 0.4247, 0.699], ["O", 0.8412, 0.0192, 0.5799], ["O", 0.4693, 0.7003, 0.7513], ["Al", 0.5278, 0.4591, 0.7949], ["O", 0.586, 0.6433, 0.6105], ["O", 0.4354, 0.7688, 0.6722], ["Al", 0.5778, 0.3953, 0.5744], ["O", 0.6253, 0.7683, 0.9521], ["Al", 1.0, 0.5771, 0.5901], ["O", 0.6406, 0.5305, 0.8092], ["Al", 0.4396, 0.3178, 0.8432], ["O", 0.0973, 0.3338, 0.6161], ["Al", 0.327, 0.8753, 0.9415], ["O", 0.5507, 0.8425, 0.6174], ["O", 0.0271, 0.0478, 0.5357], ["O", 0.8539, 0.6108, 0.7858], ["O", 0.8333, 0.048, 0.9315], ["O", 0.2888, 0.0195, 0.7661], ["O", 0.7774, 0.3868, 0.5298], ["O", 0.3295, 0.3089, 0.8788], ["Al", 0.0304, 0.8471, 0.8106], ["O", 0.6142, 0.6144, 0.8867], ["O", 0.816, 0.0437, 0.7773], ["O", 0.8832, 0.2624, 0.7391], ["Al", 0.6433, 0.6442, 0.9372], ["Al", 0.5455, 0.2053, 0.5796], ["O", 0.4659, 0.1538, 0.75], ["O", 0.1668, 0.2602, 0.5424], ["O", 0.5347, 0.2625, 0.8773], ["Al", 0.8894, 0.6079, 0.6545], ["Al", 0.749, 0.1514, 0.7986], ["O", 0.3681, 0.4999, 0.6857], ["Al", 0.7292, 0.9431, 0.7658], ["Al", 0.1168, 0.2047, 0.63], ["O", 0.8062, 0.6916, 0.9042], ["Al", 0.3377, 0.0836, 0.6061], ["O", 0.9148, 0.7974, 0.8349], ["O", 0.61, 0.1468, 0.8115], ["Al", 0.5586, 0.734, 0.6512], ["Al", 0.8367, 0.889, 0.5611], ["Al", 0.1334, 0.9246, 0.6598], ["O", 0.5965, 0.051, 0.8776], ["O", 0.4133, 0.1956, 0.5911], ["O", 0.1367, 0.1124, 0.9976], ["Al", 0.3746, 0.3184, 0.6163], ["O", 0.8626, 0.9085, 0.6888], ["O", 0.5748, 0.4352, 0.6634], ["Al", 0.9453, 0.8019, 0.709], ["O", 0.6721, 0.9833, 0.6451], ["Al", 0.5649, 0.2354, 0.7665], ["O", 0.7727, 0.8235, 0.7567], ["O", 0.7359, 0.2419, 0.8984], ["Al", 0.0633, 0.886, 0.912], ["Al", 0.7325, 0.0141, 0.8963], ["O", 0.2625, 0.4025, 0.9562], ["O", 0.7646, 0.1823, 0.531], ["O", 0.8158, 0.1185, 0.6677], ["O", 0.761, 0.5721, 0.6586], ["O", 0.009, 0.5704, 0.844], ["Al", 0.0298, 0.7821, 0.6142], ["Al", 0.3449, 0.14, 0.7732], ["O", 0.7559, 0.4299, 0.7474], ["O", 0.3768, 0.8203, 0.5037], ["Al", 0.5543, 0.6166, 0.7334], ["O", 0.9218, 0.3289, 0.8813], ["Al", 0.5211, 0.3469, 0.9192], ["O", 0.6446, 0.9319, 0.807], ["O", 0.0374, 0.1449, 0.5961], ["O", 0.8245, 0.2564, 0.8147], ["Al", 0.2414, 0.8797, 0.5766], ["O", 0.3069, 0.8532, 0.8905], ["O", 0.6244, 0.0992, 0.5862], ["Al", 0.1865, 0.3207, 0.7595], ["O", 0.1443, 0.4653, 0.6821], ["Al", 0.4532, 0.1863, 0.6975], ["Al", 0.2774, 0.4569, 0.8035], ["O", 0.1064, 0.4978, 0.5602], ["Al", 0.7565, 0.1213, 0.5778], ["O", 0.5455, 0.9415, 0.5535], ["O", 0.8606, 0.8795, 0.5092], ["Al", 0.7631, 0.3103, 0.7302], ["O", 0.1497, 0.4657, 0.8868], ["O", 0.1105, 0.2106, 0.6824], ["O", 0.5162, 0.5071, 0.539], ["Al", 0.7239, 0.2743, 0.9493], ["Al", 0.8291, 0.565, 0.9138], ["O", 0.4339, 0.2815, 0.9514], ["O", 0.5829, 0.6238, 0.682], ["O", 0.9667, 0.2122, 0.9475], ["Al", 0.3549, 0.9136, 0.7876], ["O", 0.5666, 0.2897, 0.5385], ["Al", 0.1565, 0.3756, 0.5726], ["O", 0.9096, 0.5419, 0.5523], ["O", 0.4568, 0.4136, 0.596], ["Al", 0.8567, 0.8013, 0.884], ["O", 0.9665, 0.8063, 0.7617], ["Al", 0.9425, 0.3523, 0.9344], ["O", 0.5155, 0.4923, 0.7445], ["O", 0.9447, 0.4216, 0.807], ["O", 0.6726, 0.1753, 0.9798], ["Al", 0.7426, 0.5392, 0.7722], ["O", 0.1023, 0.8744, 0.8621], ["O", 0.137, 0.6323, 0.5026], ["O", 0.9678, 0.2737, 0.5321], ["O", 0.4044, 0.4442, 0.8175], ["O", 0.9724, 0.0915, 0.7202], ["O", 0.4576, 0.8812, 0.9509], ["Al", 0.2939, 0.9687, 0.7123], ["Al", 0.6822, 0.086, 0.6817], ["O", 0.5451, 0.8399, 0.8736], ["O", 0.9694, 0.5068, 0.6364], ["O", 0.1358, 0.8773, 0.6085], ["O", 0.3226, 0.6047, 0.5561], ["O", 0.1685, 0.5799, 0.9613], ["O", 0.7369, 0.3021, 0.6776], ["Al", 0.9754, 0.5496, 0.7925], ["Al", 0.0, 0.2343, 0.713], ["O", 0.2269, 0.1917, 0.9298], ["O", 0.2248, 0.7723, 0.5432], ["O", 0.2603, 0.9793, 0.9605], ["Al", 0.1841, 0.6374, 0.5525], ["Al", 0.7018, 0.6012, 0.8487], ["O", 0.7058, 0.6148, 0.5294], ["O", 0.6194, 0.3561, 0.9536], ["Al", 0.591, 0.6092, 0.5586], ["O", 0.6866, 0.6335, 0.743], ["O", 0.9952, 0.172, 0.7963], ["O", 0.0987, 0.6726, 0.5912], ["Al", 0.7277, 0.899, 0.6814], ["Al", 0.1705, 0.6554, 0.7731], ["O", 0.9512, 0.3071, 0.6685], ["O", 0.3326, 0.8117, 0.8211], ["O", 0.2423, 0.1551, 0.6337], ["O", 0.6051, 0.2931, 0.6113], ["Al", 0.2501, 0.2407, 0.8453], ["Al", 0.2137, 0.7971, 0.8516], ["O", 0.4383, 0.0006, 0.6257], ["O", 0.279, 0.9004, 0.6634], ["O", 0.9384, 0.8441, 0.9227], ["O", 0.6601, 0.9719, 0.9399], ["Al", 0.4846, 0.5772, 0.8994], ["O", 0.2812, 0.3918, 0.5886], ["O", 0.7219, 0.7245, 0.8267], ["Al", 0.66, 0.8345, 0.8437], ["Al", 0.7336, 0.6693, 0.6964], ["O", 0.1169, 0.7956, 0.9459], ["O", 0.5445, 0.3295, 0.8028], ["Al", 0.8386, 0.2497, 0.6508], ["O", 0.365, 0.2135, 0.8167], ["Al", 0.3735, 0.4735, 0.56], ["O", 0.1864, 0.6845, 0.8835], ["Al", 0.0519, 0.0995, 0.8354], ["Al", 0.4136, 0.7932, 0.8646], ["Al", 0.9296, 0.4575, 0.8613], ["O", 0.1686, 0.0156, 0.699], ["O", 0.2784, 0.0061, 0.5709], ["O", 0.6811, 0.7796, 0.6738], ["Al", 0.6363, 0.5396, 0.6411], ["O", 0.014, 0.0052, 0.6437], ["O", 0.8011, 0.518, 0.864], ["Al", 0.8444, 0.7502, 0.7908], ["O", 0.1725, 0.1368, 0.8455], ["O", 0.2064, 0.3408, 0.8124], ["O", 0.3111, 0.7496, 0.9616], ["O", 0.7534, 0.8884, 0.8759], ["Al", 0.5584, 0.0245, 0.8277], ["O", 0.3436, 0.8596, 0.7381], ["O", 0.9272, 0.6855, 0.6155], ["O", 0.873, 0.69, 0.6968], ["Al", 0.5894, 0.82, 0.5667], ["O", 0.8274, 0.3507, 0.9655], ["O", 0.9548, 0.8719, 0.5851], ["O", 0.5366, 0.307, 0.7172], ["O", 0.0455, 0.8147, 0.6715], ["Al", 0.5764, 0.8759, 0.9275], ["O", 0.8212, 0.2347, 0.5991], ["O", 0.3554, 0.8134, 0.5926], ["Al", 0.5664, 0.9836, 0.6082], ["Al", 0.6042, 0.3019, 0.6649], ["Al", 0.9416, 0.2974, 0.7859], ["Al", 0.3095, 0.2926, 0.9312], ["O", 0.0549, 0.3804, 0.9617], ["Al", 0.3709, 0.7354, 0.7207], ["Al", 0.3947, 0.8678, 0.638], ["Al", 0.1775, 0.0824, 0.9482], ["O", 0.0617, 0.5923, 0.7585], ["Al", 0.225, 0.1428, 0.6931], ["O", 0.6825, 0.9877, 0.719], ["O", 0.0578, 0.3139, 0.7498], ["Al", 0.9888, 0.0107, 0.5894], ["O", 0.0216, 0.9851, 0.804], ["O", 0.411, 0.6674, 0.8771], ["O", 0.676, 0.4869, 0.5876], ["O", 0.4431, 0.9858, 0.8126], ["O", 0.2544, 0.437, 0.7513], ["Al", 0.2051, 0.6944, 0.9372], ["O", 0.2542, 0.2127, 0.741], ["O", 0.406, 0.2913, 0.6661], ["Al", 0.847, 0.2827, 0.549]]}, "definitions": "The barrier for holes is the channel's valence edge less the insulator's, and that for electrons is the insulator's conduction edge less the channel's. By our own rule, the glass's valence edge passes over one filled level for every 20 anions, which in oxides usually puts it 0.2 to 0.7 eV under the highest, and with nitrogen can put it further. Its conduction edge passes over up to as many empty levels that are spread over fewer than ten atoms.", "notes_on_the_results": {"caveats": ["The channel has next to no gap in this calculation, and any that the real one has would lower the barrier for electrons."]}, "run_times": ["r²SCAN and HSE06 on the channel's crystal in our DFT code (8 atoms): 59 s on 16 vCPUs (AMD EPYC).", "melt, quench and vibrations of the glass with PET-MAD, 6 runs (125 atoms): 1,840 to 2,189 s each on 4 vCPUs (Intel Xeon).", "r²SCAN relaxation of the glass in our DFT code, 6 runs (125 atoms): 111 to 282 s each on 16 vCPUs (AMD EPYC, Intel Xeon).", "levels of the glass in our DFT code, once with HSE06 and twice with dielectric-dependent PBE0, 6 runs (125 atoms): 141 to 354 s each on 16 vCPUs (AMD EPYC, Intel Xeon).", "melt and quench of the insulator on the channel with PET-MAD, 10 runs (315 atoms): 765 to 2,142 s each on 16 vCPUs (AMD EPYC, Intel Xeon).", "r²SCAN relaxation of the stack in our DFT code, 10 runs (315 atoms): 321 to 1,099 s each on 16 vCPUs (AMD EPYC, Intel Xeon)."]}